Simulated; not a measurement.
{"formula": "Y4CS3", "space_group": "Cmmm", "property": "orbital make-up of the electronic states", "method": {"name": "r²SCAN, with Löwdin's projections of the states", "program": "our DFT code", "known_error": "In our tests on 61 crystals, our DFT code and VASP agreed within 0.05 eV on a centre and 1 point on a share nine times in ten, but another choice of orbitals often changes a share by 10 to 60% of itself, and typically moves a centre by 0.1 eV, or by 0.3 for an early metal's d and 0.7 for a metal's p."}, "notes": ["Our DFT code projects the states on free atoms' orbitals, made orthogonal by Löwdin's method, and our own script averages over energy, so counts and shares are approximate.", "A shell's centre is the mean energy of the middle 80% of its filled states, over all its element's atoms, and its marks are the means around their 10% and 90% points. Its count includes its share of the bonds, so a formally empty shell has one too.", "Energies are from the Fermi level, and states are counted down to −17 eV. A shell may have gaps between its marks, so its centre is a mean and needn't be a level. Weight in a distant band can pull a mark far out, and the centre too.", "Densities of states are of both spins, and are converged to about 5%, except beside narrow peaks and in dips. Those at the Fermi level are averaged over about 0.1 eV, so beside a steep edge they take in its tail.", "The rest of the states lies in shells that aren't named, such as most elements' outer s, or in no orbital, as between the atoms. Most metals' empty p shells aren't projected on, so their neighbours' counts and shares take in part of that weight.", "The d shell of Y is wide enough to take in part of the neighbours' states, so its weight in the filled states and at the Fermi level can be too high."], "values": {"filled_shells": {"Y 4d": {"electrons_per_atom": 2.0, "centre_eV": null, "lower_mark_eV": null, "upper_mark_eV": -0.5}, "C 2p": {"electrons_per_atom": 3.4, "centre_eV": -2.32, "lower_mark_eV": -2.9, "upper_mark_eV": -2.0}, "S 3p": {"electrons_per_atom": 4.7, "centre_eV": -5.1, "lower_mark_eV": -6.3, "upper_mark_eV": -3.9}}, "states_at_the_fermi_level_per_eV_per_atom": 0.26, "mean_states_per_eV_per_atom_in_ranges_from_the_fermi_level": {"−1.5 to 0 eV": 0.17, "−0.3 to 0 eV": 0.28, "0 to 0.3 eV": 0.25, "0 to 1.5 eV": 0.37}, "shares_at_the_fermi_level_percent": {"Y 4d": 83, "S 3p": 8, "C 2p": 4, "the rest": 6}, "states_at_the_fermi_level_per_eV_per_atom_of_its_element": {"Y 4d": 0.44, "C 2p": 0.076, "S 3p": 0.058}}, "structure": {"cell": {"a": 7.781, "b": 10.892, "c": 3.804}, "sites": [["Y", "4g", 0.2807, 0, 0], ["Y", "4j", 0, 0.2691, 0.5], ["C", "2c", 0.5, 0, 0.5], ["S", "2d", 0, 0, 0.5], ["S", "4e", 0.25, 0.25, 0]], "relaxed_in": "r²SCAN", "starting_structure": "a calculated one from the Alexandria database"}, "ground_state": {"method": "r²SCAN", "program": "our DFT code", "energy_above_hull_meV_per_atom": 5, "magnetic_order": "none"}, "notes_on_the_results": {"notes": ["Part of Y 4d lies far down, among the s bands, which pull its lower mark down to −11.0 eV, and can pull its centre too, which comes out at −3.94 eV, so neither is given as a value.", "Within 1.5 eV of the Fermi level the density of states, per eV and atom and averaged over about 0.1 eV, is highest (0.61) at the upper end of that range. Within 1.5 eV of the Fermi level it is lowest (0.024) at the lower end of that range."]}, "run_times": {"this_property": ["Our DFT code, r²SCAN single point with density of states (8 atoms, 324 k-points, 2,057-point k-mesh for the density of states): 15 s on 16 vCPUs (AMD EPYC)."]}}